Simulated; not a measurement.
{"formula": "RbCa(CO3)2", "space_group": "C2/c", "property": "magnetic ground state among collinear orders", "method": {"name": "r²SCAN", "program": "dft", "known_error": "On oxides and halides that come out as metals without a U in our tests, it told rightly whether a magnet has a net moment or is an antiferromagnet in 25 of 44, and gave moments to 32 of 38 that have no magnetic order. Its competing phases and elements may have used any of our builds. Put on one zero, their energies agreed within 0.13 meV per atom in nine of ten, but about one magnetic run in fifty ended in another state."}, "notes": ["The moments are spins alone, and a site's is that within a sphere whose radius is about 0.4 of its atom's shortest bond.", "A label such as O1 counts that element's sites, in the structure's order.", "r²SCAN can give a metal moments that are too large, or that the real one lacks, and can choose the wrong order."], "caution": "Some of these results are doubtful; see the notes after them.", "values": {"magnetic_order": "ferromagnetic", "kind_of_order_is_decided_in_this_method": false, "net_moment_μB_per_formula_unit": 1.0, "magnetisation_T": 0.081, "site_moments_μB": {"O1": 0.12, "O2": 0.12, "O3": 0.09}, "spin_polarisation_at_fermi_level_percent": -100, "whole_band_gap_of_the_insulating_spin_eV": 6.33, "list_of_orders": [{"order": "parallel spins", "energy_meV_per_magnetic_atom": 0}, {"order": "no moments", "energy_meV_per_magnetic_atom": 22}]}, "structure": {"cell": {"a": 8.745, "b": 9.929, "c": 7.152, "beta": 111.74}, "sites": [["Rb", "4e", 0, 0.124, 0.25], ["Ca", "4e", 0, 0.6072, 0.25], ["C", "8f", 0.2272, 0.3805, 0.2491], ["O", "8f", 0.0877, 0.3776, 0.1009], ["O", "8f", 0.1758, 0.2195, 0.7173], ["O", "8f", 0.2379, 0.0164, 0.637]], "relaxed_in": "r²SCAN", "starting_structure": "a calculated one from the Alexandria database"}, "ground_state": {"method": "r²SCAN", "program": "dft", "energy_above_hull_meV_per_atom": 62}, "notes_on_the_results": {"notes": ["By their coarse meshes of k-points, the list's energies can be several meV off.", "The polarisation is averaged over about 0.1 eV, and is negative since it favours the minority spin.", "The magnetic order is undecided, since a rougher run with opposed spins, which are slight within the atomic spheres, ended near or below parallel spins and wasn't followed up. The values are for the lowest of the other states.", "No state is clearly lower than this one, of those found from nine collinear starts. The list's distances and energies, per O, are from rougher runs with fewer k-points, on the structure relaxed from parallel spins. With the two compared states relaxed and with the full k-points, the best other state lies 21 meV per O higher. One rougher run, whose opposed spins are slight within the atomic spheres, ended 2.4 meV per O above parallel spins, and isn't counted among the other states. So parallel spins may lead by less or not at all.", "It is a half-metal, with its gap in the majority spin. The crystal's carriers and moments are those of holes in its anions' p bands. A functional without exact exchange spreads such holes too far, and so can a hybrid on the same symmetric structure. A real crystal would probably trap them, on single anions or in bonds between two, and not be a magnetic metal."]}}